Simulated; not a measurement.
{"formula": "Sc", "space_group": "R-3m", "property": "magnetic moments under pressure", "method": {"name": "r²SCAN, from cells of slightly less and more volume with the shape and atoms relaxed, at 0 K", "program": "dft", "known_error": "In our tests of r²SCAN on three strongly magnetic metals, the net moment's fall with pressure was within 12% of the measured one in two of them, but three times too small in YFe₂, and in 29 crystals whose d ln m/d ln V was 1 or more, another meta-GGA found no magnetic order in half, and typically differed by a factor of two in the rest."}, "notes": ["The remaining notes are on the crystal's structure and ground state.", "r²SCAN can give a metal moments that are too large, or that the real one lacks, and can choose the wrong order."], "caution": "The crystal's structure or ground state is in some doubt; see the notes after the results.", "structure": {"cell": {"a": 3.279, "c": 24.117}, "sites": [["Sc", "3a", 0, 0, 0], ["Sc", "6c", 0, 0, 0.2224]], "relaxed_in": "r²SCAN", "starting_structure": "a calculated one from the Open Quantum Materials Database"}, "values": {"log_moment_slope_with_log_volume": 0.04, "hydrostatic_bulk_modulus_GPa": 55.8}, "measured": ["Measured on Sc (P63/mmc): bulk modulus 56.9 GPa.", "Measured on Sc (P63/mmc): bulk modulus 56.6 GPa (CRC Handbook value).", "Measured on Sc (hexagonal, P63/mmc): bulk modulus 56.6 GPa."], "ground_state": {"method": "r²SCAN", "program": "dft", "energy_above_hull_meV_per_atom": 21, "magnetic_order": "antiferromagnetic"}, "notes_on_the_results": {"notes": ["With 2% less and more volume (steps of 0.02 in ln V), and the shape and atoms relaxed, in the same magnetic order, the pressure changes by +1.15 and −1.08 GPa, which is a bulk modulus of 55.8 GPa. Each 1% of volume changes a by 0.32% and c by 0.37%.", "The integral of the spin density's size, which is 0.60 μB per atom, changes by −0.09% when squeezed and by +0.07% when stretched, so d ln m/d ln V is 0.04.", "The remaining notes are on the crystal's structure and ground state.", "Another structure of this formula, a measured one (COD 9011704) in space group P6_3/mmc, lies 21 meV per atom below the crystal.", "In its magnetic order, a distortion shifts atoms by up to 0.01 Å, which is averaged out in the structure that is given."]}, "run_times": {"this_property": ["r²SCAN relaxation in a fixed cell, 7 runs (12 atoms, 361 k-points, spin-polarised): from 32 s (2 steps) to 53 s (3 steps) on 16 vCPUs (Intel Xeon), summing to 5.1 min."]}}